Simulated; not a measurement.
{"formula": "MgNiVO(PO4)2", "space_group": "Pnma", "property": "effective masses", "method": {"name": "r²SCAN+U without spin–orbit coupling or phonons, as the bare bands' conductivity masses, averaged over each edge's carriers at 300 K", "program": "The DFT code and BoltzTraP2 26.3.1"}, "notes": ["A carrier's mass is the harmonic mean over directions.", "The distance to the next band is the least at one k-point, among the states within 0.1 eV of the edge.", "The moments are held in their order, which a real crystal may have lost at 300 K. Another order, even of nearly the same energy, can halve or double a heavy mass.", "Values are capped at 50 mₑ. A heavier mass is only rough, and the interpolation's noise can make it far too light.", "These masses can depend strongly on the U, and with the same U two codes differed by a quarter in one of our tests. Real carriers in such a crystal may hop as small polarons, which are left out.", "The remaining notes are on the crystal's structure and ground state.", "In our tests on oxides, the gap in r²SCAN with a U missed measured ones by 0.5 eV on average, and was about as often too wide as too narrow.", "r²SCAN+U can choose the wrong magnetic order, or give one to a crystal that really has none."], "caution": "Some of these results are doubtful; see the notes after them.", "structure": {"cell": {"a": 13.918, "b": 6.219, "c": 7.32}, "sites": [["Mg", "4c", 0.2226, 0.25, 0.0741], ["Ni", "4a", 0, 0, 0], ["V", "4c", 0.1184, 0.25, 0.6495], ["P", "4c", 0.3076, 0.25, 0.6227], ["P", "4c", 0.4304, 0.25, 0.1446], ["O", "4c", 0.0102, 0.25, 0.4942], ["O", "4c", 0.0608, 0.25, 0.8533], ["O", "4c", 0.2301, 0.25, 0.4711], ["O", "4c", 0.2452, 0.25, 0.7997], ["O", "4c", 0.4736, 0.25, 0.3358], ["O", "8d", 0.1355, 0.5378, 0.1141], ["O", "8d", 0.1402, 0.5613, 0.6217]], "relaxed_in": "r²SCAN+U (U = 2.4 eV on Ni and 1 eV on V)", "starting_structure": "a calculated one from the Materials Project"}, "values": {"electron_mass_mₑ": 9.4, "electron_masses_by_direction_mₑ": {"along b": 3.3, "along a": "over 50", "along c": "over 50"}, "electron_density_of_states_mass_mₑ": 11, "effective_density_of_conduction_states_at_300_K_per_cm3": 9.1e+20, "distance_to_the_next_conduction_band_of_its_spin_eV": 0.0, "hole_mass_mₑ": 12, "hole_masses_by_direction_mₑ": {"along b": 4.2, "along a": "over 50", "along c": "over 50"}, "hole_density_of_states_mass_mₑ": 10, "effective_density_of_valence_states_at_300_K_per_cm3": 8.3e+20, "distance_to_the_next_valence_band_of_its_spin_eV": 0.0}, "ground_state": {"method": "r²SCAN+U", "program": "dft", "energy_above_hull_meV_per_atom": 31, "magnetic_order": "antiferromagnetic"}, "notes_on_the_results": {"notes": ["Electrons: 3.30 mₑ along b, 66 along a and over 6700 along c, with a harmonic mean of 9.41. Their density-of-states mass, with all bands and valleys, is 11.0 mₑ. At the edge's own wavevector, the next band of its spin lies 0.02 eV higher. Among the states within 0.1 eV of the edge, that vertical distance falls to zero.", "Holes: 4.18 mₑ along b, 95 along a and 4000 along c, with a harmonic mean of 12.0. Their density-of-states mass, with all bands and valleys, is 10.3 mₑ. At the edge's own wavevector, the next band of its spin lies 0.02 eV lower. Among the states within 0.1 eV of the edge, that vertical distance falls to zero.", "The gap of these bands, 1.86 eV, is well under HSE06's, 3.52, but HSE06 can overstate the gaps of such compounds, so either may be the nearer.", "The magnetic cell is twice as large as the crystal's primitive cell. That folds the bands, so the next band can be the same one, brought from another wavevector."], "on_the_method": {"known_error": "We have no test on magnets or on bands as narrow as its electrons' and holes', whose masses depend strongly on the functional and the U, and whose real carriers often hop as small polarons."}}, "run_times": {"this_property": ["r²SCAN+U single point with band energies, 10 runs (112 atoms, 32 k-points, spin-polarised): from 87 s (bands at 2 k-points) to 41 min (bands at 108 k-points) on 16 vCPUs, summing to 2.7 h.", "BoltzTraP2, band interpolation and Boltzmann transport (112 atoms, 24 bands, 147 irreducible k-points): 6 s on 4 vCPUs (AMD EPYC).", "Together these used 44 vCPU-hours."]}}